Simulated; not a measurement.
{"formula": "AgTaO2F2", "space_group": "P2_1/m", "property": "dielectric response", "method": {"name": "r²SCAN perturbation theory, at 0 K", "program": "dft", "known_error": "In our tests against measurements, in r²SCAN, electronic permittivities under 5, in transition metals' compounds, were typically 10% off (4 crystals), and static ones under 20 were 4% off (85, mostly measured at room temperature)."}, "notes": ["The indices and the reflectance, at normal incidence, hold well below the gap and above the vibrations, and the polarisability is by Clausius and Mossotti's relation. A single permittivity is a mean over directions, and the single index and the reflectance follow from the mean electronic permittivity. The principal indices are listed lowest first, and the birefringence is their spread.", "Tensors have x along a and y in the plane of a and b, and a Born tensor is that of the atom at its site's listed position, with a row for each direction of the field. An element's sites are numbered in the structure's order.", "The listed frequencies are harmonic, at Γ and transverse, with each degenerate set given once. Stability away from Γ wasn't calculated.", "The values leave out spin–orbit coupling.", "The remaining notes are on the crystal's structure and ground state.", "r²SCAN puts Cu's and Ag's filled d levels too high, so such a compound's gap is typically 0.8 to 1.5 eV too narrow, and can close."], "caution": "The crystal's structure or ground state is in some doubt; see the notes after the results.", "values": {"static_permittivity": 13.4, "electronic_permittivity": 3.53, "ionic_permittivity": 9.86, "refractive_index": 1.88, "principal_refractive_indices": [1.742, 1.917, 1.973], "birefringence": 0.231, "reflectance_below_the_gap": 0.093, "electronic_polarisability_Å3_per_formula_unit": 9.44, "static_permittivity_tensor": [[12.5, 0, 0.54], [0, 20.5, 0], [0.54, 0, 7.16]], "electronic_permittivity_tensor": [[3.38, 0, 0.42], [0, 3.67, 0], [0.42, 0, 3.55]], "born_charges_e": [{"site": "Ag", "mean": 1.4, "tensor": [[1.32, 0, 0.12], [0, 1.26, 0], [0.09, 0, 1.64]]}, {"site": "Ta", "mean": 5.8, "tensor": [[5.33, 0, 0.5], [0, 6.75, 0], [0.51, 0, 5.31]]}, {"site": "O1", "mean": -1.94, "tensor": [[-2.23, 0, -1.56], [0, -1.1, 0], [-1.39, 0, -2.49]]}, {"site": "O2", "mean": -2.71, "tensor": [[-1.54, 0, -0.62], [0, -5.06, 0], [-0.63, 0, -1.51]]}, {"site": "F1", "mean": -1.26, "tensor": [[-1.11, 0, 0.74], [0, -0.81, 0], [0.73, 0, -1.84]]}, {"site": "F2", "mean": -1.3, "tensor": [[-1.76, 0, 0.83], [0, -1.04, 0], [0.69, 0, -1.1]]}], "infrared_active_frequencies_cm-1": [35, 61, 96, 133, 179, 188, 198, 217, 289, 358, 372, 522, 555, 584, 834], "permittivity_that_each_adds": [1.14, 2.08, 0.3, 2.47, 0.03, 0.67, 0.29, 0.33, 0.29, 0.1, 0.44, 0.32, 0.98, 0.16, 0.23], "other_optical_frequencies_cm-1": [41, 72, 92, 100, 113, 122, 163, 188, 214, 221, 233, 266, 326, 456, 503, 565, 667, 900], "highest_polar_longitudinal_frequency_cm-1": 918}, "structure": {"cell": {"a": 6.184, "b": 3.795, "c": 7.375, "beta": 86.86}, "sites": [["Ag", "2e", 0.1228, 0.25, 0.3874], ["Ta", "2e", 0.3448, 0.25, 0.8616], ["O", "2e", 0.1549, 0.25, 0.6881], ["O", "2e", 0.5944, 0.25, 0.0902], ["F", "2e", 0.1421, 0.25, 1.0703], ["F", "2e", 0.6052, 0.25, 0.6981]], "relaxed_in": "r²SCAN", "starting_structure": "a calculated one from the Open Quantum Materials Database"}, "ground_state": {"method": "r²SCAN", "program": "dft", "energy_above_hull_meV_per_atom": 19, "magnetic_order": "none"}, "notes_on_the_results": {"notes": ["Of the 9.86 that the ions add to the mean permittivity, 2.47 comes from the vibration at 133 cm⁻¹ (kinetic energy 83% F), 2.08 from that at 61 cm⁻¹ (69% Ag and 18% Ta) and 1.14 from that at 35 cm⁻¹ (68% Ag and 25% Ta). The polar vibrations' mean frequency, weighted by what each adds and taken over inverse squares, is 75 cm⁻¹.", "The lowest optical vibration's kinetic energy is 68% Ag and 25% Ta, and the highest one's 91% O.", "The structure's symmetry forbids piezoelectricity.", "The remaining notes are on the crystal's structure and ground state.", "The crystal's relaxation moved far from the starting structure."]}, "run_times": {"this_property": ["r²SCAN DFPT Γ-point phonons, permittivity and Born charges with their ground state (12 atoms, 60 k-points, further k-points of its own for the field's response): 36 s on 16 vCPUs (Intel Xeon)."]}}